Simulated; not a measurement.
{"formula": "CaLa3Au4", "space_group": "I4/mmm", "property": "plasma frequency and Fermi velocity", "method": {"name": "r²SCAN", "program": "The DFT code and BoltzTraP2 26.3.1", "known_error": "In our tests on 28 metals, its plasma frequencies missed the measured ones by 13% in the median and were mostly too high, most of all in the magnets Fe and FeSn, at 1.7 and 2.6 times the measured."}, "notes": ["BoltzTraP2 interpolated the bands from 4350 irreducible k-points. The sums over the Fermi surface are at 300 K, without spin–orbit coupling. The plasma frequency is Drude's, unscreened. All electrons are taken to have one mean free path λ, which isn't calculated. Correlations that make electrons heavier are left out."], "values": {"plasma_frequency_eV": 4.39, "rms_fermi_velocity_1e5_m_per_s": 5.12, "resistivity_times_mean_free_path_1e-16_ohm_m2": 13.8, "lowest_plasma_frequency_eV": 4.28, "highest_plasma_frequency_eV": 4.44, "resistivity_times_mean_free_path_along_best_axis_1e-16_ohm_m2": 13.2, "resistivity_times_mean_free_path_along_worst_axis_1e-16_ohm_m2": 15.3}, "structure": {"cell": {"a": 5.274, "c": 15.01}, "sites": [["Ca", "2a", 0, 0, 0], ["La", "2b", 0, 0, 0.5], ["La", "4e", 0, 0, 0.2439], ["Au", "8g", 0, 0.5, 0.124]], "relaxed_in": "r²SCAN", "starting_structure": "a calculated one from the Alexandria database"}, "ground_state": {"method": "r²SCAN", "program": "dft", "energy_above_hull_meV_per_atom": 45, "magnetic_order": "none"}, "notes_on_the_results": {"notes": ["The plasma frequency is 4.44 eV in the ab plane and 4.28 along c, with a root mean square of 4.39. On their own k-mesh, these sums have 0.73 states per eV and atom at the Fermi level.", "The resistivity times λ is 13.2 × 10⁻¹⁶ Ω m² in the ab plane and 15.3 along c, with a harmonic mean of 13.8."]}, "run_times": {"this_property": ["r²SCAN single point with band energies, 2 runs (8 atoms, 243 k-points): 16 s (bands at 46 k-points) and 27 s (bands at 100 k-points) on 4 vCPUs (AMD EPYC).", "r²SCAN single point with band energies, 13 runs (8 atoms, 243 k-points): from 11 s (bands at 244 k-points) to 28 s (bands at 1,087 k-points) on 16 vCPUs (AMD EPYC), summing to 4.4 min.", "BoltzTraP2, band interpolation and Boltzmann transport, 5 runs (8 atoms, 7 bands): from 4 s (46 irreducible k-points) to 18 s (1,624 irreducible k-points) on 4 vCPUs (Intel Xeon), summing to 41 s.", "BoltzTraP2, band interpolation and Boltzmann transport (8 atoms, 7 bands, 4,350 irreducible k-points): 87 s on 32 vCPUs (AMD EPYC).", "Together these used 2.0 vCPU-hours."]}}